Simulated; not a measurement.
{"formula": "Ba3Bi2F12", "space_group": "P1", "property": "phonon spectrum", "method": {"name": "harmonic phonons by finite displacements in r²SCAN", "program": "Our DFT code for the forces and phonopy 4.13 for the dynamical matrices, with our own scripts for the force constants, their interpolation and the sums", "known_error": "In our tests of r²SCAN, 11 of 136 crystals with a measured structure had an imaginary mode, and in 7 crystals whose lowest mode was at 20i to 73i cm⁻¹, VASP's lay within 9 cm⁻¹ of it. Those tests had phonopy's usual interpolation, and not this one, which hasn't been tested against measurement. It's least sure for the softest sound waves, which it can make too stiff or too soft, above all in layers, chains or molecules."}, "notes": ["The force constants are from frozen waves at 8 distinct wavevectors, on a superlattice that is at least 8 Å across.", "The LO–TO splitting is from Born charges and ε∞ found by perturbation theory in our DFT code with r²SCAN.", "The optical frequencies at Γ are without the shift of the longitudinal modes.", "The zone's boundary is listed only where a wave doubles the cell.", "A negative frequency is an imaginary one.", "Wavevectors q are in the reciprocal axes of the conventional cell.", "The vibrations are calculated without spin–orbit coupling, which can shift them with such heavy atoms.", "The remaining notes are on the crystal's structure and ground state.", "Without spin–orbit coupling, the gap in r²SCAN of a compound of Pb, Bi or Po can be far wider than the real one, as it is in PbTe and Bi₂Te₃.", "With spin–orbit coupling a gap in r²SCAN is usually too narrow, so it needn't be nearer the real one than the gap without."], "caution": "Some of these results are doubtful; see the notes after them.", "values": {"has_imaginary_modes": true, "most_imaginary_frequency_cm-1": -49, "most_imaginary_at": "q = (1/2, 0, 0)", "highest_frequency_cm-1": 497, "optical_frequencies_at_gamma_cm-1": [34, 34, 37, 42, 55, 59, 66, 68, 73, 78, 99, 106, 116, 117, 133, 144, 154, 170, 179, 181, 182, 186, 186, 194, 197, 211, 220, 222, 227, 229, 231, 233, 235, 239, 240, 257, 261, 285, 306, 315, 321, 326, 335, 352, 376, 411, 464, 485], "highest_longitudinal_frequency_at_gamma_cm-1": 497, "frequencies_at_zone_boundary_cm-1": {"q = (1/2, 0, 0)": [-49, 43, 48, 64, 68, 75, 81, 83, 87, 94, 99, 104, 108, 122, 124, 134, 141, 143, 144, 148, 154, 168, 173, 179, 187, 189, 191, 199, 201, 207, 219, 220, 222, 226, 228, 234, 238, 248, 264, 283, 291, 292, 305, 309, 346, 375, 380, 391, 414, 480, 496], "q = (1/2, 0, 1/2)": [-49, 44, 47, 63, 70, 74, 79, 86, 88, 92, 98, 105, 109, 123, 124, 134, 139, 143, 144, 151, 156, 163, 173, 178, 184, 188, 193, 200, 205, 208, 213, 220, 223, 226, 229, 232, 238, 248, 265, 284, 290, 292, 305, 310, 346, 375, 380, 391, 414, 480, 496], "q = (1/2, 1/2, 0)": [-42, -17, 60, 67, 72, 76, 80, 85, 90, 96, 99, 102, 106, 119, 124, 130, 141, 144, 146, 152, 158, 169, 171, 176, 184, 188, 190, 196, 202, 210, 220, 223, 225, 225, 227, 234, 240, 259, 267, 280, 285, 297, 310, 313, 339, 374, 377, 392, 415, 483, 494], "q = (1/2, 1/2, 1/2)": [-42, -17, 59, 65, 74, 75, 82, 86, 88, 95, 100, 104, 106, 118, 124, 129, 141, 145, 147, 153, 158, 167, 171, 177, 185, 188, 191, 199, 202, 205, 220, 224, 224, 225, 229, 233, 238, 260, 266, 281, 286, 297, 309, 313, 339, 374, 377, 392, 415, 483, 494], "q = (0, 1/2, 0)": [-34, 22, 38, 53, 58, 67, 74, 86, 88, 91, 96, 108, 111, 122, 127, 131, 134, 140, 147, 148, 154, 163, 172, 177, 182, 189, 190, 194, 200, 205, 208, 218, 221, 222, 228, 230, 234, 235, 254, 266, 284, 296, 300, 309, 322, 346, 350, 372, 396, 460, 484], "q = (0, 1/2, 1/2)": [-34, 23, 38, 53, 58, 67, 74, 80, 86, 96, 100, 106, 112, 121, 125, 130, 138, 139, 143, 150, 156, 162, 171, 177, 182, 190, 191, 194, 201, 204, 208, 218, 220, 222, 228, 230, 234, 236, 254, 266, 285, 294, 300, 309, 322, 346, 350, 372, 396, 460, 484], "q = (0, 0, 1/2)": [17, 18, 19, 23, 36, 44, 46, 51, 53, 58, 66, 73, 80, 101, 113, 116, 118, 135, 139, 166, 178, 180, 183, 184, 187, 193, 197, 212, 219, 222, 225, 229, 231, 233, 235, 238, 239, 251, 261, 283, 308, 311, 318, 326, 332, 347, 353, 376, 421, 468, 497]}, "dispersion_cm-1": {"(ζ, 0, 0)": {"ζ = 0": [0, 0, 0, 34, 35, 37, 42, 55, 59, 66, 68, 73, 78, 99, 106, 117, 129, 143, 147, 154, 170, 181, 182, 185, 186, 194, 197, 209, 219, 221, 223, 228, 229, 232, 233, 238, 239, 257, 260, 275, 290, 309, 319, 321, 335, 345, 375, 404, 415, 471, 485], "ζ = 1/4*": [25, 38, 45, 53, 59, 67, 69, 74, 79, 84, 91, 97, 98, 105, 114, 121, 128, 140, 147, 155, 164, 168, 176, 182, 184, 189, 198, 200, 208, 214, 218, 223, 226, 230, 232, 236, 246, 255, 266, 280, 289, 297, 305, 313, 343, 367, 377, 387, 421, 476, 489], "ζ = 1/2": [-49, 43, 48, 64, 68, 75, 81, 83, 87, 94, 99, 104, 108, 122, 124, 134, 141, 143, 144, 148, 154, 168, 173, 179, 187, 189, 191, 199, 201, 207, 219, 220, 222, 226, 228, 234, 238, 248, 264, 283, 291, 292, 305, 309, 346, 375, 380, 391, 414, 480, 496]}, "(0, ζ, 0)": {"ζ = 0": [0, 0, 0, 34, 34, 37, 42, 55, 60, 65, 68, 73, 79, 99, 107, 117, 118, 134, 144, 154, 170, 181, 182, 185, 186, 194, 197, 207, 215, 221, 224, 227, 229, 232, 234, 238, 239, 255, 261, 277, 303, 307, 316, 322, 335, 340, 353, 398, 421, 479, 485], "ζ = 1/4*": [-21, 31, 39, 47, 56, 61, 65, 70, 78, 79, 86, 92, 103, 109, 116, 125, 126, 130, 139, 151, 159, 164, 175, 179, 185, 187, 195, 199, 201, 211, 218, 221, 223, 229, 231, 234, 242, 249, 261, 277, 287, 298, 309, 313, 325, 347, 353, 384, 411, 467, 486], "ζ = 1/2": [-34, 22, 38, 53, 58, 67, 74, 86, 88, 91, 96, 108, 111, 122, 127, 131, 134, 140, 147, 148, 154, 163, 172, 177, 182, 189, 190, 194, 200, 205, 208, 218, 221, 222, 228, 230, 234, 235, 254, 266, 284, 296, 300, 309, 322, 346, 350, 372, 396, 460, 484]}, "(0, 0, ζ)": {"ζ = 0": [0, 0, 0, 34, 34, 37, 42, 55, 59, 66, 68, 73, 79, 102, 106, 116, 118, 133, 144, 165, 178, 181, 182, 185, 186, 194, 197, 211, 220, 222, 226, 229, 231, 232, 235, 239, 240, 251, 261, 283, 306, 313, 318, 325, 332, 347, 353, 376, 421, 468, 497], "ζ = 1/4*": [9, 10, 20, 27, 30, 41, 47, 54, 56, 63, 66, 72, 80, 101, 110, 116, 118, 134, 142, 166, 178, 181, 183, 184, 187, 194, 197, 211, 220, 222, 226, 229, 231, 233, 235, 238, 239, 251, 261, 283, 307, 312, 318, 326, 332, 347, 353, 376, 421, 468, 497], "ζ = 1/2": [17, 18, 19, 23, 36, 44, 46, 51, 53, 58, 66, 73, 80, 101, 113, 116, 118, 135, 139, 166, 178, 180, 183, 184, 187, 193, 197, 212, 219, 222, 225, 229, 231, 233, 235, 238, 239, 251, 261, 283, 308, 311, 318, 326, 332, 347, 353, 376, 421, 468, 497]}}, "density_of_states": {"bin_width_cm-1": 25, "percent_of_modes": [1, 4, 7, 10, 8, 8, 7, 10, 9, 10, 4, 5, 4, 2, 3, 3, 1, 0, 1, 3], "percent_imaginary": 1.2}, "mean_frequency_cm-1": null, "zero_point_energy_meV_per_atom": null, "vibrational_entropy_J_per_K_mol_atoms": null, "isochoric_heat_capacity_J_per_K_mol_atoms": null}, "structure": {"cell": {"a": 4.343, "b": 4.384, "c": 17.652, "alpha": 91.47, "beta": 94.93, "gamma": 119.2}, "sites": [["Ba", "1a", 0, 0, 0], ["Ba", "1a", 0.2251, 0.5906, 0.7953], ["Ba", "1a", 0.4513, 0.1849, 0.59], ["Bi", "1a", 0.7597, 0.9112, 0.4059], ["Bi", "1a", 0.8188, 0.4919, 0.2041], ["F", "1a", 0.041, 0.9208, 0.2901], ["F", "1a", 0.0337, 0.9763, 0.1468], ["F", "1a", 0.0159, 0.3897, 0.4735], ["F", "1a", 0.1464, 0.5386, 0.6455], ["F", "1a", 0.3069, 0.6449, 0.9506], ["F", "1a", 0.3222, 0.052, 0.4361], ["F", "1a", 0.3966, 0.6618, 0.2106], ["F", "1a", 0.5317, 0.2366, 0.7447], ["F", "1a", 0.6958, 0.3521, 0.059], ["F", "1a", 0.7839, 0.3122, 0.3302], ["F", "1a", 0.7475, 0.811, 0.537], ["F", "1a", 0.9195, 0.9452, 0.8479]], "relaxed_in": "r²SCAN", "starting_structure": "a calculated one from the Alexandria database"}, "ground_state": {"method": "r²SCAN", "program": "our DFT code", "energy_above_hull_meV_per_atom": 68, "magnetic_order": "none"}, "notes_on_the_results": {"notes": ["For the interpolation, each force constant, apart from the dipoles' part, which is summed by Ewald's method, is shared among its pair's periodic images, with weights that fall as the seventh power of their distance, and the shares are then adjusted to meet Born and Huang's conditions of rotational invariance and zero stress. That leaves the modes at the superlattice's own wavevectors as they were calculated.", "There are imaginary modes at 6 of the 8 wavevectors that were calculated. The lowest calculated mode is 49i cm⁻¹ at q = (1/2, 0, 0). It has 89% of its kinetic energy on F. F moves furthest. So the crystal would distort at 0 K, unless zero-point motion prevents it. Heat can make such a structure stable, which harmonic phonons can't show.", "The sums over the modes don't count as values, since they need every mode to be real. With every imaginary mode, which is 1.2% of all, taken as a real one of the same size, the sums over the zone give a mean frequency of 199 cm⁻¹, a zero-point energy of 36.9 meV per atom, and at 298 K an entropy of 31.9 and a heat capacity of 22.7 J/(K·mol of atoms). The lowest gap in the spectrum runs from 440 to 459 cm⁻¹.", "The dispersion's lines are in the reciprocal axes of the conventional cell, and run from Γ up to the wave that doubles the primitive cell. A point with * is interpolated, which is least sure for the lowest branches, and can make a real mode imaginary, or an imaginary one real. At ζ = 0 the longitudinal modes have their shift for that direction. On a superlattice under 10 Å across, a low mode with * can be off by half or more, as one was in our test of HfVGe."]}, "run_times": {"this_property": ["Our DFT code, r²SCAN single point, 460 runs: from 6 s (17 atoms, 72 k-points) to 67 s (34 atoms, 36 k-points) on 16 vCPUs, summing to 3.2 h.", "Our DFT code, r²SCAN DFPT permittivity and Born charges with their ground state (17 atoms, 36 k-points, further k-points of its own for the field's response): 29 s on 16 vCPUs (Intel Xeon).", "phonopy, phonon spectrum and thermal properties from given force constants (17 atoms): 7 s on 4 vCPUs (AMD EPYC).", "phonopy, phonon spectrum and thermal properties from given force constants (17 atoms): 79 s on 1 vCPU (Intel Xeon).", "phonopy, phonon density of states from given force constants (17 atoms): 24 s on 1 vCPU (Intel Xeon).", "phonopy, phonon dispersion from given force constants (17 atoms): 1 s on 1 vCPU (Intel Xeon).", "Together these used 51 vCPU-hours."]}}